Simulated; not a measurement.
{"formula": "Gd2Be2GeSi", "space_group": "P-6m2", "property": "orbital make-up of the electronic states", "method": {"name": "r²SCAN, with Löwdin's projections of the states", "program": "our DFT code", "known_error": "In our tests on 61 crystals, our DFT code and VASP agreed within 0.05 eV on a centre and 1 point on a share nine times in ten, but another choice of orbitals often changes a share by 10 to 60% of itself, and typically moves a centre by 0.1 eV, or by 0.3 for an early metal's d and 0.7 for a metal's p."}, "notes": ["Our DFT code projects the states on free atoms' orbitals, made orthogonal by Löwdin's method, and our own script averages over energy, so counts and shares are approximate.", "A shell's centre is the mean energy of the middle 80% of its filled states, over all its element's atoms, and its marks are the means around their 10% and 90% points. Its count includes its share of the bonds, so a formally empty shell has one too.", "r²SCAN puts Gd's filled 4f states about 3 eV too high, and its empty ones too low.", "Energies are from the Fermi level, and states are counted down to −12 eV, or −17 for Gd 5d, Ge 4s, Ge 4p and Si 3p. A shell may have gaps between its marks, so its centre is a mean and needn't be a level. Weight in a distant band can pull a mark far out, and the centre too.", "Densities of states are of both spins, and are converged to about 5%, except beside narrow peaks and in dips. Those at the Fermi level are averaged over about 0.1 eV, so beside a steep edge they take in its tail.", "The rest of the states lies in shells that aren't named, such as most elements' outer s, or in no orbital, as between the atoms. Most metals' empty p shells aren't projected on, so their neighbours' counts and shares take in part of that weight.", "The d shell of Gd is wide enough to take in part of the neighbours' states, so its weight in the filled states and at the Fermi level can be too high.", "These states are calculated without spin–orbit coupling, which would split Gd 4f.", "The remaining notes are on the crystal's structure and ground state.", "r²SCAN can choose the wrong magnetic order in a metal."], "structure": {"cell": {"a": 3.916, "c": 8.22}, "sites": [["Gd", "2g", 0, 0, 0.2472], ["Be", "1c", "1/3", "2/3", 0], ["Be", "1f", "2/3", "1/3", 0.5], ["Ge", "1d", "1/3", "2/3", 0.5], ["Si", "1e", "2/3", "1/3", 0]], "relaxed_in": "r²SCAN", "starting_structure": "a calculated one from the Open Quantum Materials Database"}, "values": {"filled_shells": {"Gd 5d": {"electrons_per_atom": 2.1, "centre_eV": -2.38, "lower_mark_eV": -7.0, "upper_mark_eV": -0.4}, "Gd 4f": {"electrons_per_atom": 7.0, "centre_eV": -5.22, "lower_mark_eV": -5.3, "upper_mark_eV": -5.2}, "Ge 4s": {"electrons_per_atom": 1.1, "centre_eV": -9.16, "lower_mark_eV": -10.0, "upper_mark_eV": -6.7}, "Ge 4p": {"electrons_per_atom": 2.9, "centre_eV": -2.78, "lower_mark_eV": -5.0, "upper_mark_eV": -1.3}, "Si 3p": {"electrons_per_atom": 2.9, "centre_eV": -2.75, "lower_mark_eV": -4.9, "upper_mark_eV": -1.4}}, "states_at_the_fermi_level_per_eV_per_atom": 0.4, "mean_states_per_eV_per_atom_in_ranges_from_the_fermi_level": {"−1.5 to 0 eV": 0.35, "−0.3 to 0 eV": 0.32, "0 to 0.3 eV": 0.44, "0 to 1.5 eV": 0.33}, "shares_at_the_fermi_level_percent": {"Gd 5d": 60, "Si 3p": 3, "Ge 4p": 3, "Gd 4f": 1, "the rest": 32}, "states_at_the_fermi_level_per_eV_per_atom_of_its_element": {"Gd 5d": 0.72, "Gd 4f": 0.016, "Ge 4s": 0.004, "Ge 4p": 0.074, "Si 3p": 0.079}}, "ground_state": {"method": "r²SCAN", "program": "our DFT code", "energy_above_hull_meV_per_atom": 0, "magnetic_order": "ferromagnetic"}, "notes_on_the_results": {"notes": ["Within 1.5 eV of the Fermi level the density of states, per eV and atom and averaged over about 0.1 eV, is highest (1.06) at the upper end of that range. Within 1.5 eV of the Fermi level it is lowest (0.18) at +1.15 eV."]}, "run_times": {"this_property": ["Our DFT code, r²SCAN single point with density of states (6 atoms, 605 k-points, 2,888-point k-mesh for the density of states, spin-polarised): 43 s on 16 vCPUs (Intel Xeon)."]}}